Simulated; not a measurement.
{"formula": "Mn3NbO8", "space_group": "Cc", "property": "band gap and magnetic moments under pressure", "method": {"name": "r²SCAN+U (U = 1.7 eV on Mn), from cells of slightly less and more volume with the shape and atoms relaxed, at 0 K", "program": "dft", "known_error": "In our tests of r²SCAN on nine mostly stiff crystals without moments, the gap's dE/d ln V was on average 1.0 eV from the measured one and its dE/dP 7 meV per GPa, though a soft crystal's error per GPa can be many times that, and those tests say nothing of a magnet's slopes."}, "notes": ["The remaining notes are on the crystal's structure and ground state.", "In our tests on oxides, the gap in r²SCAN with a U missed measured ones by 0.5 eV on average, and was about as often too wide as too narrow.", "r²SCAN+U can choose the wrong magnetic order, or give one to a crystal that really has none."], "values": {"gap_slope_with_pressure_meV_per_GPa": -17.6, "gap_slope_with_log_volume_eV": 2.24, "least_direct_gap_slope_with_log_volume_eV": 2.14, "log_moment_slope_with_log_volume": 0.39, "hydrostatic_bulk_modulus_GPa": 127}, "structure": {"cell": {"a": 5.881, "b": 9.875, "c": 9.25, "beta": 92.34}, "sites": [["Mn", "4a", 0, 0.0824, 0], ["Mn", "4a", 0.002, 0.4165, 0.5008], ["Mn", "4a", 0.255, 0.1712, 0.5026], ["Nb", "4a", 0.2453, 0.3386, 0.7839], ["O", "4a", 0.0037, 0.0852, 0.3838], ["O", "4a", 0.0328, 0.2563, 0.6139], ["O", "4a", 0.2203, 0.4825, 0.6299], ["O", "4a", 0.2439, 0.3355, 0.3989], ["O", "4a", 0.2575, 0.0017, 0.0954], ["O", "4a", 0.2672, 0.1692, 0.8778], ["O", "4a", 0.4627, 0.259, 0.6234], ["O", "4a", 0.4946, 0.0878, 0.3928]], "relaxed_in": "r²SCAN+U (U = 1.7 eV on Mn)", "starting_structure": "a calculated one from the Materials Project"}, "ground_state": {"method": "r²SCAN+U", "program": "dft", "energy_above_hull_meV_per_atom": 82, "band_gap_eV": 1.17, "magnetic_order": "antiferromagnetic"}, "notes_on_the_results": {"notes": ["With 2% less and more volume (steps of 0.02 in ln V), and the shape and atoms relaxed, in the same magnetic order, the pressure changes by +2.66 and −2.42 GPa, which is a bulk modulus of 127 GPa. Each 1% of volume changes a by 0.31%, b by 0.28% and c by 0.41%, and the angles too.", "The r²SCAN+U gap changes by −46 meV when squeezed and by +43 meV when stretched, so dE/d ln V is 2.24 eV and dE/dP is −17.6 meV per GPa.", "The least direct gap changes by −44 meV when squeezed and by +42 meV when stretched, so its dE/d ln V is 2.14 eV and its dE/dP is −16.9 meV per GPa.", "The integral of the spin density's size, which is 0.89 μB per atom, changes by −0.76% when squeezed and by +0.79% when stretched, so d ln m/d ln V is 0.39."]}, "run_times": {"this_property": ["r²SCAN+U relaxation in a fixed cell, 9 runs (48 atoms, 96 k-points, spin-polarised): from 3.7 min (4 steps) to 15 min (10 steps) on 16 vCPUs, summing to 66 min.", "r²SCAN+U single point with band energies, 3 runs (48 atoms, 96 k-points, bands at 82 k-points, spin-polarised): 2.5 to 5.2 min each on 16 vCPUs, summing to 11 min.", "Together these used 21 vCPU-hours."]}}